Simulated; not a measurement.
{"formula": "RbMnI3", "space_group": "P-1", "property": "magnetic ground state among collinear orders", "method": {"name": "r²SCAN+U+rVV10 (U = 1.7 eV on Mn)", "program": "dft", "known_error": "On oxides and halides with a U in our tests, it told rightly whether a magnet has a net moment or is an antiferromagnet in 158 of 184, missed measured ordered moments by 0.3 μB on average, and gave an order to 10 of 11 that really have none. Its competing phases and elements may have used any of our builds. Put on one zero, their energies agreed within 0.13 meV per atom in nine of ten, but about one magnetic run in fifty ended in another state."}, "notes": ["The moments are spins alone, and a site's is that within a sphere whose radius is about 0.4 of its atom's shortest bond.", "The values with spin–orbit coupling rest on a further run, with no atom moved and the spins started along c. All the others leave it out.", "In our tests on five chlorides and bromides, the gap in r²SCAN with a U was up to 1.5 eV too narrow.", "With spin–orbit coupling a gap in r²SCAN+U+rVV10 is usually too narrow, so it needn't be nearer the real one than the gap without."], "caution": "Some of these results are doubtful; see the notes after them.", "structure": {"cell": {"a": 7.409, "b": 7.565, "c": 8.497, "alpha": 78.05, "beta": 87.29, "gamma": 69.56}, "sites": [["Rb", "2i", 0.2157, 0.4974, 0.2579], ["Mn", "2i", 0.366, 0.1661, 0.834], ["I", "2i", 0.1892, 0.1189, 0.5899], ["I", "2i", 0.242, 0.0157, 0.1271], ["I", "2i", 0.273, 0.5479, 0.8126]], "relaxed_in": "r²SCAN+U+rVV10 (U = 1.7 eV on Mn)", "starting_structure": "a calculated one from the Alexandria database"}, "values": {"magnetic_order": "antiferromagnetic", "kind_of_order_is_decided_in_this_method": true, "net_moment_μB_per_formula_unit": 0.0, "site_moments_μB": {"Mn": [4.46, -4.46]}, "with_spin_orbit": {"sizes_of_spin_moments_μB": {"Mn": 4.46}}, "without_it_on_the_same_k_points": {"sizes_of_spin_moments_μB": {"Mn": 4.46}}, "list_of_orders": [{"order": "the ground state's order (spins opposed in all of the Mn–Mn pairs at 3.62 Å, none at 6.57 Å, none at 6.94 Å and all at 6.99 Å)", "energy_meV_per_magnetic_atom": -22}, {"order": "spins opposed in all of the Mn–Mn pairs at 3.62 Å, all at 6.57 Å, all at 6.94 Å and all at 6.99 Å", "energy_meV_per_magnetic_atom": -22}, {"order": "spins opposed in all of the Mn–Mn pairs at 3.62 Å, all at 6.57 Å, none at 6.94 Å and all at 6.99 Å", "energy_meV_per_magnetic_atom": -21}, {"order": "spins opposed in all of the Mn–Mn pairs at 3.62 Å, none at 6.57 Å, none at 6.94 Å and none at 6.99 Å", "energy_meV_per_magnetic_atom": -21}, {"order": "parallel spins", "energy_meV_per_magnetic_atom": 0}]}, "ground_state": {"method": "r²SCAN+U+rVV10", "program": "dft", "energy_above_hull_meV_per_atom": 43}, "notes_on_the_results": {"notes": ["By their coarse meshes of k-points, the list's energies can be several meV off.", "The crystal's relaxation moved far from the starting structure.", "Another structure of this formula, one built by analogy in space group C2/m, lies 36 meV per atom below the crystal.", "Spins are opposed in all of the Mn–Mn pairs at 3.51 Å. The spins form (0 1 −1) layers 1.6 to 3.2 Å apart, two up and two down.", "This is the lowest state found from 21 collinear starts. The list's distances and energies, per Mn, are from rougher runs with fewer k-points, on the structure relaxed from parallel spins. With the two compared states relaxed and with the full k-points, this state lies 25 meV per Mn below parallel spins. The list leaves out further states, from −21 up.", "The ground state's band edges weren't searched for again with spin–orbit coupling, so its gap with that may be too wide."]}}